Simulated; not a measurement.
{"formula": "Ba2PdRuO6", "space_group": "I4/m", "property": "band gap", "method": {"name": "HSE06, without phonons or spin–orbit coupling", "program": "dft", "known_error": "In our one test on a magnet of a 4d or 5d metal HSE06's gap was about 2 eV wider than the measured one, and in 44 magnetic insulators of 3d metals it missed by 0.7 eV on average."}, "notes": ["Whether the gap is direct is judged in the zone of the magnetic cell, which is twice as large as the crystal's primitive cell and folds its bands.", "The remaining notes are on the crystal's structure and ground state.", "Without a U, r²SCAN can turn an insulating oxide or halide with moments into a metal.", "r²SCAN can give a metal moments that are too large, or that the real one lacks, and can choose the wrong order."], "caution": "Some of these results are doubtful; see the notes after them.", "structure": {"cell": {"a": 5.444, "c": 9.431}, "sites": [["Ba", "4d", 0, 0.5, 0.25], ["Pd", "2a", 0, 0, 0], ["Ru", "2b", 0, 0, 0.5], ["O", "4e", 0, 0, 0.2963], ["O", "8h", 0.1997, 0.3091, 0]], "relaxed_in": "r²SCAN", "starting_structure": "a calculated one from the Alexandria database"}, "values": {"band_gap_eV": 0.4, "gap_type": "indirect", "least_direct_gap_eV": 0.5}, "ground_state": {"method": "r²SCAN", "program": "dft", "energy_above_hull_meV_per_atom": 66, "band_gap_eV": 0.0, "magnetic_order": "antiferromagnetic"}, "notes_on_the_results": {"notes": ["HSE06 can hold up moments and open a false gap in a compound of a 4d or 5d metal that is really a metal, as many ruthenates and molybdates are.", "The remaining notes are on the crystal's structure and ground state.", "The ground state leaves out spin–orbit coupling, which is strong on Ru, and can change or remove the moments, and with them the order and any gap."]}, "run_times": {"this_property": ["HSE06 single point with band energies, 3 runs (20 atoms, 63 k-points, spin-polarised): from 2.8 min (bands at 5 k-points) to 3.7 min (bands at 11 k-points) on 16 vCPUs (Intel Xeon), summing to 9.8 min.", "PBEsol+U single point, 6 runs (20 atoms, 8 k-points, spin-polarised): 12 to 17 s each on 4 vCPUs (Intel Xeon), summing to 82 s.", "PBEsol+U search for the lowest filling of the orbitals (20 atoms, 8 k-points, spin-polarised, light settings): 16 s on 4 vCPUs (Intel Xeon).", "Together these used 2.7 vCPU-hours."]}}